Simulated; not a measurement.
{"formula": "Ba2MgAu6Al", "space_group": "R-3m", "property": "optical response and colour of a metal", "method": {"name": "r²SCAN", "program": "dft", "known_error": "In our tests on 21 metals, its reflectance near 633 nm missed the measured one by 4 percentage points in the median, but by 19 to 28 in copper, TiN and AuAl₂, and in an earlier test by 38 in VN."}, "notes": ["The spectrum is that of independent particles, without local fields or spin–orbit coupling. The free electrons' damping isn't calculated, but taken as 0.1 eV. The transitions between bands are smeared by 0.1 eV, and their lifetimes, which would smooth peaks and dips, are left out.", "A reflectance is a flat surface's at normal incidence, and the colour is that of its mirror reflection in daylight. They and ε are means over polarisations. The film is free-standing and has that mean ε, and the sunlight is AM1.5G. The sphere is far smaller than the wavelength, and a value for a range is a mean over photon energy. The dip is the lowest clear local minimum from 390 to 750 nm, and its place is only rough.", "r²SCAN puts the filled d bands of Au too high, so any transitions from them begin too low, in a true metal by some tenths of an eV.", "The lowest plasmon is taken as the first energy at which ε₁ rises through zero with an ε₂ under 2, or under 5 if that zero is sharp. The strongest peak of energy loss can lie far higher. Over 8 eV ε₁ often grazes zero, so the plasmon can be many eV wide, and another zero could have counted. Its energy hasn't been tested against measurement."], "structure": {"cell": {"a": 6.893, "c": 18.303}, "sites": [["Ba", "6c", 0, 0, 0.2829], ["Mg", "3a", 0, 0, 0], ["Au", "18h", 0.1384, 0.8616, 0.1147], ["Al", "3b", 0, 0, 0.5]], "relaxed_in": "r²SCAN", "starting_structure": "a calculated one from the Alexandria database"}, "values": {"unscreened_plasma_energy_of_free_electrons_eV": 4.11, "least_unscreened_plasma_energy_over_polarisations_eV": 2.41, "polarisation_of_plasmon_and_onset": "across c", "lowest_plasmon_eV": 18.95, "interband_onset_eV": null, "reflectance_percent": {"450 nm": 58, "550 nm": 57, "633 nm": 59, "650 nm": 59}, "permittivity_at_633_nm": {"ε1": -5.8, "ε2": 15}, "dip_in_reflectance": {"wavelength_nm": 580, "reflectance_percent": 56}, "interband_ε2": {"0.5 eV": 40, "0.75 eV": 33, "1 eV": 28, "1.25 eV": 31, "1.5 eV": 17, "2 eV": 15, "3 eV": 6.5, "5 eV": 4.5}, "plasmonic_quality_−ε1/ε2_at_633_nm": 0.37, "colour_CIELAB": {"L*": 81, "a*": -1, "b*": 0, "C*": 1}, "sunlight_absorbed_by_an_opaque_piece_percent": 39, "daylight_through_a_10_nm_film_percent": 30, "width_of_hyperbolic_range_eV": 0.0, "absorption_of_a_small_sphere_in_water_um2_per_um3": {"400 to 700 nm": 25, "700 to 1350 nm": 5.5}, "mean_interband_ε2_from_800_to_2500_nm": 30}, "ground_state": {"method": "r²SCAN", "program": "dft", "energy_above_hull_meV_per_atom": 83, "magnetic_order": "none"}, "notes_on_the_results": {"notes": ["The free electrons' plasma energy is 4.11 eV (4.7 across c and 2.4 along c). The plasmon is given for light polarised across c, where the crystal conducts best. That polarisation's ε₁ first rises through zero at 7.37 eV, but with an ε₂ of 2.1 that is too damped to count as a plasmon. With such a loss a zero counts only if its width is under a fifth of its energy, and this one's width is 7.11 eV. The lowest zero that is sharp, or has little loss, is the plasmon at 18.95 eV.", "Up to 8 eV, the mean ε₂ of the transitions between bands has a local peak of 6.0 at 4.5 eV. For light polarised across c, the ε₂ of the transitions between bands is already over 1 at 0.3 eV, the lowest energy that is looked at, so no onset is given. A clear window, in which it stays under 1 just above the plasmon, is looked for only where the plasmon lies under 5 eV.", "At 633 nm, by axis, ε is −8.7 + 15i across c and 0.13 + 17i along c. Depending on the polarisation, it reflects 63% across c and 51% along c, a contrast of 12 points.", "Between 0.5 and 5 eV, a small sphere of it in water absorbs with its most prominent peak at 3.48 eV, where its cross-section for each volume is 69 μm² per μm³ and ε is −2.3 + 4.8i for the polarisation that absorbs most. By 5 eV that cross-section has risen further, to 100. The sphere's plasmon needs ε₁ near −3.5 and a small ε₂.", "From 0.52 eV to 2.17 eV, ε₁ is negative for one polarisation and positive for another, and that is the widest of several such stretches. But to count as hyperbolic it has to be larger in size than ε₂ in both, and no such range is 0.05 eV wide. Within that stretch it comes nearest at 0.84 eV, where ε is −27 + 38i across c and 14 + 22i along c."]}, "run_times": {"this_property": ["r²SCAN single point with independent-particle optics (10 atoms, 320 k-points, 155 bands, k·p interpolation between the k-points): 3.0 min on 4 vCPUs (Intel Xeon)."]}}